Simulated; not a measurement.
{"formula": "SrSc2O4", "space_group": "Pnma", "property": "relaxed structure and formation energy", "method": {"name": "r²SCAN", "program": "our DFT code", "known_error": "On oxides and halides in our tests, it missed measured formation enthalpies by 0.07 eV per atom and volumes by 1% on average. Its competing phases and elements may have used any of our builds. Put on one zero, their energies agreed within 0.13 meV per atom in nine of ten, but about one magnetic run in fifty ended in another state."}, "notes": ["A learned potential took the relaxation's first steps, and DFT finished it. No distortion of lower symmetry was looked for, except any that an order of spins or orbitals brings, so the crystal may be unstable against one.", "The hull is built from a list of measured and predicted phases of these elements, in the same method. Most of those were relaxed by a learned potential and then loosely by DFT, which in a few left the potential's cell as it was.", "In our tests the cohesive energies of 22 transition metals missed by 0.4 eV per atom on average, and a compound carries its elements' errors in proportion.", "A label such as Sc1 counts that element's sites, in the structure's order.", "The formation energy is relative to fcc Sr (ferromagnetic in r²SCAN, unlike the real metal; the moments lower that metal by about 8 meV per Sr atom), hcp Sc (ferromagnetic in r²SCAN, unlike the real metal; the moments lower that metal by about 40 meV per Sc atom) and O₂ molecules.", "The relaxed crystal is itself among the listed phases, one from the Materials Project.", "The gap in r²SCAN is typically 20 to 30% too narrow, by our tests."], "structure": {"cell": {"a": 9.696, "b": 3.186, "c": 11.295}, "sites": [["Sr", "4c", 0.2447, 0.25, 0.1537], ["Sc", "4c", 0.0697, 0.25, 0.39], ["Sc", "4c", 0.0787, 0.25, 0.8939], ["O", "4c", 0.0745, 0.25, 0.5737], ["O", "4c", 0.2925, 0.25, 0.8403], ["O", "4c", 0.3835, 0.25, 0.5205], ["O", "4c", 0.4782, 0.25, 0.2834]], "relaxed_in": "r²SCAN", "before_relaxation": {"source": "a calculated one from the Alexandria database", "space_group": "Pnma", "cell": {"a": 9.782, "b": 3.214, "c": 11.382}, "sites": [["Sr", "4c", 0.2447, 0.25, 0.1533], ["Sc", "4c", 0.0698, 0.25, 0.3901], ["Sc", "4c", 0.0783, 0.25, 0.8938], ["O", "4c", 0.0746, 0.25, 0.5737], ["O", "4c", 0.2928, 0.25, 0.8404], ["O", "4c", 0.3835, 0.25, 0.5209], ["O", "4c", 0.4778, 0.25, 0.2835]]}}, "values": {"formation_energy_eV_per_atom": -3.647, "energy_above_hull_meV_per_atom": 0, "cohesive_energy_eV_per_atom": 6.68, "band_gap_eV": 4.01, "gap_is_direct": true, "least_direct_gap_eV": 4.01, "density_g_per_cm3": 4.6, "volume_Å3_per_atom": 12.46, "magnetic_order": "none", "dimensions_of_bonding": 3, "is_polar": false, "nearest_neighbours_Å": {"Sc–O": 2.08, "Sr–O": 2.52}, "neighbours": {"Sr": "8 O at 2.52 to 2.70 Å", "Sc1 and Sc2": "6 O at 2.08 to 2.17 Å [ScO₆ octahedron, angles 80 to 104°]", "O1 and O2": "3 Sc at 2.08 to 2.16 Å and 2 Sr at 2.53 to 2.67 Å", "O3": "3 Sc (1 at 2.13 and 2 at 2.17 Å) and 2 Sr at 2.52 Å", "O4": "3 Sc (2 at 2.10 and 1 at 2.15 Å) and 2 Sr at 2.68 and 2.70 Å"}, "shortest_distances_of_other_pairs_Å": {"Sr–Sc": 3.16, "Sr–Sr": 3.19, "Sc–Sc": 3.19}, "lowest_mixture_of_other_formulas": [{"formula": "Sc2O3", "space_group": "Ia-3", "share_of_atoms": 0.714, "formation_energy_eV_per_atom": -3.857, "structure_is_from": "the Materials Project"}, {"formula": "SrO", "space_group": "Fm-3m", "share_of_atoms": 0.286, "formation_energy_eV_per_atom": -2.976, "structure_is_from": "the Materials Project"}], "energy_above_that_mixture_meV_per_atom": -42}, "measured": ["Measured: density 4.59 g/cm³."], "notes_on_the_results": {"notes": ["Through its 8 O, Sr shares faces with 2 Sr and 2 Sc, edges with 5 Sc, and corners with 2 Sr and 8 Sc. Through its 6 O, Sc1 shares faces with 2 Sr, edges with 4 Sc, and corners with 6 Sr and 4 Sc (Sc–O–Sc 121 to 131°). Through its 6 O, Sc2 shares edges with 5 Sr and 4 Sc, and corners with 2 Sr and 4 Sc (Sc–O–Sc 121 to 131°).", "Only estimates put some other structures of this formula higher, so one may still be lower. They rest partly on a stored DFT result in ABINIT's r²SCAN, shifted by a fit to the scale of our DFT code's r²SCAN, and partly on a structure that a learned potential relaxed, and DFT didn't. The nearest are in space groups Cmcm and C2/c, and are estimated to lie about 30 and 30 meV per atom higher.", "No moments survive from a start with parallel spins.", "The band gap is direct, at Γ."]}, "run_times": {"relaxation_and_ground_state": ["The learned potential PET-MAD, first guess at the structure, which DFT may not use (28 atoms): 12 s on 4 vCPUs (AMD EPYC).", "Our DFT code, r²SCAN single point (28 atoms, 24 k-points, spin-polarised): 19 s on 4 vCPUs (AMD EPYC).", "Our DFT code, r²SCAN single point (28 atoms, 108 k-points): 10 s on 16 vCPUs (AMD EPYC).", "Our DFT code, r²SCAN relaxation (28 atoms, 24 k-points, 4 steps): 7 s on 16 vCPUs (AMD EPYC).", "Our DFT code, r²SCAN single point with band energies (28 atoms, 24 k-points, bands at 70 k-points): 14 s on 16 vCPUs (AMD EPYC).", "Our DFT code, r²SCAN single point with band energies (28 atoms, 24 k-points, bands at 4 k-points): 15 s on 4 vCPUs (AMD EPYC).", "Together these used 11 vCPU-minutes."]}}